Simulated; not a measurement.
{"property": "core-level binding energies and their shifts (XPS)", "surface": "α-cristobalite SiO₂(101) with 4.9 single silanols per nm²", "species": "What this step leaves on the surface.", "step": "Ligand's removal by a hydrogen atom, on α-cristobalite SiO₂(101) with 4.9 single silanols per nm²: first Si(nPr)Cl₃ binds at O–H and loses Cl as HCl; and in this step an H atom takes the grafted group's Cl, as HCl", "equation": "O–Si(nPr)Cl₂* + H → O–Si(nPr)Cl* + HCl", "notation": "A star marks what is bound to the surface. The atoms before a grafted atom count the surface's hydrogens that its ligands have taken, and it may be bonded to more. nPr is propyl.", "molecules": ["Si(nPr)Cl₃, trichloro(propyl)silane", "H, hydrogen atom", "HCl, hydrogen chloride"], "structure_from": "r²SCAN+rVV10 in our DFT code relaxed it, after a search with a learned potential. In that functional the step's energy is +0.41 eV, where a negative one is downhill. That doesn't show that the step occurs, and the product may have lower forms.", "series": ["Core levels after a step on α-cristobalite SiO₂(101) with 4.9 single silanols per nm²: first Si(nPr)L₃ binds at O–H and loses L as HL; and in this step an H atom takes the grafted group's L, as HL, changing the ligand L", "Core levels after a step on α-cristobalite SiO₂(101) with 4.9 single silanols per nm²: first a precursor of Si binds at O–H and loses Cl as HCl; and in this step an H atom takes the grafted group's Cl, as HCl, changing the rest of the precursor", "Core levels after a step on α-cristobalite SiO₂(101) with 4.9 single silanols per nm²: first Si(nPr)Cl₃ binds at O–H and loses Cl as HCl; and in this step an H atom takes the grafted group's L, as HL, changing which ligand L reacts"], "slab": "The slab was cut from the bulk crystal, with two sheets of tetrahedra. Its lowest layers are held at the bulk's places, and their cut bonds are capped with H. Its top was annealed with the learned potential PET-MAD-S 1.6, and r²SCAN+rVV10 then chose among several forms. Here its cell has 64 O, 33 Si, 22 H, 3 C and Cl in all, on 1.63 nm², which makes 0.61 of the added species per nm².", "definition": "A binding energy is the energy that takes one electron out of that atom's core shell, with the other electrons relaxed and the nuclei held, as in the main line of an X-ray photoelectron spectrum (XPS). It counts from the clean face's vacuum level, with the substrate's own lines held where they are on the clean face, as spectra are aligned in practice. A measured spectrum counts from the sample's Fermi level, and so lies several eV lower, so it's the distances between the lines here, the substrate's included, that compare with one. A shift is this line less the other, so that a positive one is a higher binding energy. Its initial-state part is the change in the depth of the shell's Kohn–Sham level without a hole, and its final-state part is the rest, which is negative where the hole is better screened. Satellites, multiplets and vibrations are left out.", "method": "Plane-wave PAW DFT in VASP 6.6.1, in r²SCAN, HSE06 and PBEsol, all on that one structure, with a cutoff of 450 eV, real-space projectors, Gaussian smearing of 0.05 eV, the Γ point, and the Coulomb kernel cut off across the vacuum. The PAW files are O, Si_GW, H, C and Cl_GW. Each energy is the difference of two self-consistent total energies, with and without the hole (ΔSCF). The hole is spherical and has no spin, and the rest of the core is frozen. The runs are spin-polarised, with the total moment held at 1 μB. The electron leaves the slab. Our own classical correction turns the thin slab, with a hole in every cell, into a thick solid with one hole. It treats the hole as a charge in a layered dielectric (after Komsa and Pasquarello, Phys. Rev. Lett. 110, 095505, 2013), whose permittivity is the slab's own answer to a field in r²SCAN. With a hole the bands' fillings are held, with few or no empty bands, so VASP's warnings of too few bands and of their order are expected. The energy is minimised until a step gains under 3 meV, or for at most 21 steps (twice, if those still gain over 30), in PBEsol from the ground state's orbitals, and then in each other functional from the last one's. That aims at the state which grows out of the ground state, though where the hole pulls an empty level down, electrons can drift into it. Charges are Bader's, from critic2, and count the hole's own. They're only a rough guide to a shift, since a hole makes its atom's basin swell, and the border between two atoms of one element moves easily. So a species' gain of Bader electrons overstates what the hole draws from the slab, most of all where its atom is bonded to the surface. A bond here is a distance within about 0.4 Å of the sum of two covalent radii. For H that is 0.3 Å, so a line's fragment may be named without an H that bridges to the surface.", "scale": "The calculation gives only differences, so each functional is made to match one measured line of each element, which no shift depends on: Si 2p3/2 at 107.1 eV in SiH4 gas (our estimate from the 107.3 eV that Ozaki et al., 2016 give for Si 2p, which we take for the doublet's centre); Cl 2p3/2 at 207.39 eV in HCl gas (as given by Beach, 1985); C 1s at 290.84 eV in CH4 gas (as given by Wang and Chong, 2025); O 1s at 539.9 eV in H2O gas (as given by Ozaki et al., 2016).", "known_errors": "Our lab check was on OH, water and small molecules on oxides, half of them on TiO₂. r²SCAN missed 14 measured shifts between two lines of one element in one sample by 0.30 eV on average, or 11% of their mean size (HSE06 by 0.31 eV and PBEsol by 0.29 eV), and by 1.1 at most, and had the right sign in 14 of the 14 of 0.2 eV or more. It missed 4 distances between lines of unlike elements by 0.34 eV on average, or 0.16% (HSE06 by 0.26 eV and PBEsol by 0.53 eV), and by 0.5 at most. That met our own marks. It had no case like this one, with such a species on this sort of substrate, so these values' errors may be larger. On the molecules by which we chose the PAW files, r²SCAN's shifts differed on average from those of all-electron PySCF, whose whole core relaxes, by 0.18 eV for Si (7%; 6 molecules; 0.11 eV in the final-state part alone), 0.09 eV for Cl (3%; 7 molecules; 0.03 eV in the final-state part alone), 0.05 eV for C (1%; 10 molecules; 0.03 eV in the final-state part alone) and 0.03 eV for O (2%; 8 molecules; 0.05 eV in the final-state part alone). In tests on a few insulators and semiconductors, a line moved by 0.03 eV on average and 0.16 at most with the holes twice as far apart, at the same coverage (21 holes, in PBEsol); by 0.03 eV on average and 0.10 at most with a thicker slab (9 holes, in PBEsol); by 0.01 eV on average and 0.08 at most with a finer k-mesh (15 holes, in PBEsol); by 0.03 eV on average and 0.13 at most with a cutoff of 600 eV and exact projectors (9 holes, in r²SCAN). Between our thin slabs of one compound, the distance of the substrate's own lines from each other varies by up to about 0.4 eV (0.7 in SrTiO₃). No shift of a surface species from a free molecule was checked against measurements, and such a one also has the error of the face's vacuum level. The lines are for this coverage, and include the field of the species in the other cells. In three PBEsol tests outside metals, a quarter of the coverage moved a line by 0.14 to 0.37 eV, or 14 to 27% of the species' change to the vacuum level. A line also depends on its structure: bonds 0.02 Å shorter moved one molecule's Hf 4f by 0.22 eV.", "substrate": {"about": "Its own lines are of a hole on one atom near the clean slab's middle, which is only 4 Å under its outermost atoms, moved by their initial-state shifts to the mean of that element's atoms there.", "binding_energy_eV": {"Si 2p3/2": {"r²SCAN": 108.64, "HSE06": 108.69, "PBEsol": 108.4}, "O 1s": {"r²SCAN": 537.97, "HSE06": 537.95, "PBEsol": 537.94}}, "electronic_permittivity_in_the_slab's_middle_in_r²SCAN": 2.2, "change_of_the_vacuum_level_from_the_clean_face's_in_r²SCAN_eV": -0.13}, "lines": [{"line": "Si 2p3/2", "atom": "Si1", "which_is": "Si in C3H7ClSi, bonded to C and Cl, and to O of the surface", "atoms_like_it_with_itself": 1, "bond_lengths_ang": {"C": [1.87], "Cl": [2.08], "surface O": [1.64]}, "height_over_the_clean_face's_outermost_heavy_atom_ang": 1.2, "binding_energy_eV": {"r²SCAN": 107.7, "HSE06": 107.79, "PBEsol": 107.58}, "shifts": [{"from": "the substrate's own line", "eV": {"r²SCAN": -0.95, "HSE06": -0.91, "PBEsol": -0.82}, "initial-state_part_in_r²SCAN_eV": -0.51, "final-state_part_in_r²SCAN_eV": -0.44}, {"from": "free Si(nPr)Cl3's Si bonded to C and 3 Cl", "eV": {"r²SCAN": -1.2, "HSE06": -1.19, "PBEsol": -1.17}, "initial-state_part_in_r²SCAN_eV": -0.74, "final-state_part_in_r²SCAN_eV": -0.46}], "in_r²SCAN": {"bader_charge_without_and_with_the_hole_e": [2.19, 1.87], "species'_gain_of_bader_electrons_with_the_hole": 0.28, "moment_without_and_with_the_hole_muB": [0.29, 0.33], "correction_for_the_hole's_images_already_included_eV": 2.2}}, {"line": "Cl 2p3/2", "atom": "Cl2", "which_is": "Cl in C3H7ClSi, bonded to Si", "atoms_like_it_with_itself": 1, "bond_lengths_ang": {"Si": [2.08]}, "hydrogen_bonds": ["accepted from O, 2.35 Å from the H"], "height_over_the_clean_face's_outermost_heavy_atom_ang": 2.2, "binding_energy_eV": {"r²SCAN": 205.44, "HSE06": 205.43, "PBEsol": 205.43}, "shifts": [{"from": "free Si(nPr)Cl3's Cl bonded to Si", "eV": {"r²SCAN": -0.71, "HSE06": -0.71, "PBEsol": -0.7}, "initial-state_part_in_r²SCAN_eV": 0.08, "final-state_part_in_r²SCAN_eV": -0.79}], "in_r²SCAN": {"bader_charge_without_and_with_the_hole_e": [-0.75, 0.01], "species'_gain_of_bader_electrons_with_the_hole": 0.12, "correction_for_the_hole's_images_already_included_eV": 2.24}}, {"line": "C 1s", "atom": "C3", "which_is": "C in C3H7ClSi, bonded to 2 H, C and Si", "atoms_like_it_with_itself": 1, "bond_lengths_ang": {"H": [1.09, 1.1], "C": [1.53], "Si": [1.87]}, "height_over_the_clean_face's_outermost_heavy_atom_ang": 2.0, "binding_energy_eV": {"r²SCAN": 289.94, "HSE06": 290.0, "PBEsol": 290.03}, "shifts": [{"from": "free Si(nPr)Cl3's C bonded to 2 H, C and Si", "eV": {"r²SCAN": -0.67, "HSE06": -0.66, "PBEsol": -0.67}, "initial-state_part_in_r²SCAN_eV": 0.02, "final-state_part_in_r²SCAN_eV": -0.69}], "in_r²SCAN": {"bader_charge_without_and_with_the_hole_e": [-0.71, -1.38], "species'_gain_of_bader_electrons_with_the_hole": 0.1, "correction_for_the_hole's_images_already_included_eV": 2.24}}, {"line": "C 1s", "atom": "C4", "which_is": "C in C3H7ClSi, bonded to 2 H and 2 C", "atoms_like_it_with_itself": 1, "bond_lengths_ang": {"H": [1.09, 1.1], "C": [1.52, 1.53]}, "height_over_the_clean_face's_outermost_heavy_atom_ang": 1.3, "binding_energy_eV": {"r²SCAN": 290.35, "HSE06": 290.39, "PBEsol": 290.38}, "shifts": [{"from": "free Si(nPr)Cl3's C bonded to 2 H and 2 C", "eV": {"r²SCAN": -0.66, "HSE06": -0.65, "PBEsol": -0.68}, "initial-state_part_in_r²SCAN_eV": 0.04, "final-state_part_in_r²SCAN_eV": -0.7}], "in_r²SCAN": {"bader_charge_without_and_with_the_hole_e": [0.07, -1.05], "species'_gain_of_bader_electrons_with_the_hole": 0.07, "correction_for_the_hole's_images_already_included_eV": 2.21}}, {"line": "C 1s", "atom": "C5", "which_is": "C in C3H7ClSi, bonded to 3 H and C", "atoms_like_it_with_itself": 1, "bond_lengths_ang": {"H": [1.09, 1.09, 1.09], "C": [1.52]}, "height_over_the_clean_face's_outermost_heavy_atom_ang": 1.9, "binding_energy_eV": {"r²SCAN": 290.12, "HSE06": 290.14, "PBEsol": 290.12}, "shifts": [{"from": "free Si(nPr)Cl3's C bonded to 3 H and C", "eV": {"r²SCAN": -0.66, "HSE06": -0.66, "PBEsol": -0.69}, "initial-state_part_in_r²SCAN_eV": 0.02, "final-state_part_in_r²SCAN_eV": -0.68}], "in_r²SCAN": {"bader_charge_without_and_with_the_hole_e": [0.04, -1.09], "species'_gain_of_bader_electrons_with_the_hole": 0.06, "correction_for_the_hole's_images_already_included_eV": 2.25}}, {"line": "O 1s", "atom": "O6", "which_is": "surface O bonded to Si, and to Si of the species", "atoms_like_it_with_itself": 1, "bond_lengths_ang": {"Si": [1.62], "species Si": [1.64]}, "height_over_the_clean_face's_outermost_heavy_atom_ang": -0.3, "binding_energy_eV": {"r²SCAN": 537.84, "HSE06": 537.79, "PBEsol": 537.82}, "shifts": [{"from": "the substrate's own line", "eV": {"r²SCAN": -0.14, "HSE06": -0.16, "PBEsol": -0.12}, "initial-state_part_in_r²SCAN_eV": 0.17, "final-state_part_in_r²SCAN_eV": -0.31}], "in_r²SCAN": {"bader_charge_without_and_with_the_hole_e": [-1.63, -0.94], "correction_for_the_hole's_images_already_included_eV": 2.09}}], "agreement_of_the_functionals": {"shifts_whose_sign_they_agree_on": 7, "shifts_whose_sign_they_disagree_on": 0, "their_mean_span": "0.04 eV, or 5% of the shifts' mean size"}, "clean_face's_top_atoms'_binding_energies_in_r²SCAN_eV": ["O bonded to H and Si, 0.3 Å deep: 538.52", "Si bonded to 4 O, 1.4 Å deep: 108.74", "O bonded to 2 Si, 1.3 Å deep: 538.13", "Si bonded to 4 O, 1.8 Å deep: 108.64", "O bonded to 2 Si, 1.9 Å deep: 538.04", "Si bonded to 4 O, 2.3 Å deep: 108.73", "O bonded to 2 Si, 2.9 Å deep: 537.98", "Si bonded to 4 O, 2.9 Å deep: 108.63"], "structure": {"about": "In Å, with z along the outward normal. The atoms with lines are numbered, and the rest of the species and the slab's nearest atoms follow.", "cell_ang": [[12.857, 0.0, 0.0], [-2.052, 12.692, 0.0], [0.0, 0.0, 22.0]], "atoms": ["Si1 0.00 0.00 0.00", "Cl2 0.39 1.80 0.97", "C3 -1.50 -0.79 0.78", "C4 -1.94 -2.08 0.09", "C5 -3.20 -2.68 0.70", "O6 -0.36 0.40 -1.55", "H -4.04 -1.98 0.62", "H -3.05 -2.90 1.76", "H -3.47 -3.61 0.21", "H -1.13 -2.82 0.13", "H -2.12 -1.89 -0.98", "H -1.30 -0.97 1.84", "H -2.30 -0.04 0.74", "Si -0.45 -0.24 -3.03", "H -0.17 3.37 -0.69", "H -5.73 -3.34 -1.03", "O 0.12 0.85 -4.08", "O 0.40 -1.61 -3.09", "O -1.97 -0.66 -3.40", "O -2.36 -5.67 -1.21", "O -6.12 -2.48 -1.21", "H -4.67 -5.92 -1.19", "O -0.72 -3.98 -2.56", "O -4.45 -0.79 -2.54", "O -3.32 -4.08 -2.99", "O -0.74 4.00 -1.16", "Si 0.93 2.26 -4.07", "O 2.10 2.26 -2.96", "Si -3.44 0.00 -3.53", "H 3.24 -0.27 -1.13", "Si -2.01 -4.96 -2.64", "O -3.29 1.55 -3.11", "H -1.98 -6.54 -1.04", "O 3.26 0.69 -1.16", "O -5.57 -5.85 -1.55"]}, "run_times": ["the ground state of a slab in VASP, in PBEsol and then r²SCAN and then HSE06, with its answer to a field (123 atoms): 1,402 s on 16 vCPUs (Intel Xeon).", "a core hole of a slab in VASP, in PBEsol and then r²SCAN and then HSE06, 6 runs (123 atoms): 1,225 to 1,713 s each on 16 vCPUs (AMD EPYC, Intel Xeon)."]}